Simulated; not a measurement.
{"formula": "Ge3SeS2", "space_group": "P2_1/m", "property": "lattice thermal conductivity", "of": {"temperature_K": 300}, "method": {"name": "the phonons' Boltzmann equation with three-phonon, four-phonon and isotope scattering, and wave-like tunnelling between branches, on forces from r²SCAN+rVV10", "program": "The DFT code, phono3py 4.13 and FourPhonon 1.3, with our own scripts for the force constants", "known_error": "In our test of r²SCAN+rVV10 near 300 K on 14 crystals of layers or chains, and none of molecules, it was typically a factor of 1.4 from the measured value, and mostly too high."}, "notes": ["Se and S are ordered here on sites with like surroundings, over which a real sample may mix them at random. The conductivity is the ordered model's. Scattering by disorder is left out, so the disordered alloy's may be several times lower, above all where it mixes unlike masses.", "The conductivity is a mean over directions, for the perfect lattice as it is at 0 K, whether or not that survives to this temperature.", "The force constants were fitted to the forces in 118 randomly displaced supercells, with Born charges found by perturbation theory with r²SCAN.", "Across weak bonds the value is the least sure: in three layered crystals, other random supercells moved it by 11 to 24%, and the ratio of the best direction to the worst by up to 37%.", "The strongest bonds set the cubic forces' share, which says little of a loosely held atom.", "The carriers' medians are weighted by the heat that each mode carries, and that of the free path needn't be the product of the other two. These medians follow whichever modes still carry the heat, so more scattering can raise them.", "The carriers' speed along a direction is only its part that way, and the figures that name no direction are of the mean.", "Branches are counted from the lowest at each wavevector.", "The phonons' mesh has 675 wavevectors, and a listed mode's share of the heat is that of all its equivalent wavevectors together. The modes nearest Γ also stand for the longer waves that the mesh misses, so their shares, and those of the lowest frequencies, depend on the mesh. The four-phonon rates are sampled at random, so the lifetime and share of a mode that is scattered mostly that way can be far off.", "Tunnelling between branches is in the conductivity, and is left out of the shares of the heat and of the medians.", "The grains' walls are taken to scatter every phonon. The values by axis within one grain have the bulk crystal's tunnelling.", "An element's sites are numbered in the order in which the structure lists them.", "Wavevectors q are in the reciprocal axes of the conventional cell."], "caution": "The crystal's structure or ground state is in some doubt; see the notes after the results.", "structure": {"cell": {"a": 5.785, "b": 3.664, "c": 12.435, "beta": 98.87}, "sites": [["Ge", "2e", 0.1215, 0.25, 0.1519], ["Ge", "2e", 0.255, 0.25, 0.4931], ["Ge", "2e", 0.3393, 0.25, 0.8312], ["Se", "2e", 0.5227, 0.25, 0.2841], ["S", "2e", 0.7333, 0.25, 0.9491], ["S", "2e", 0.9478, 0.25, 0.6117]], "relaxed_in": "r²SCAN+rVV10", "starting_structure": "a calculated one from the Alexandria database"}, "values": {"conductivity_W_per_m_K": 2.1, "conductivity_by_axis_W_per_m_K": {"a": 0.91, "b": 4.6, "c": 0.8}, "isotopically_pure_conductivity_W_per_m_K": 2.1, "conductivity_in_100_nm_grains_W_per_m_K": 1.8, "conductivity_by_axis_within_one_100_nm_grain_W_per_m_K": {"a": 0.74, "b": 4.0, "c": 0.58}, "frequency_below_which_heat_is_carried_in_100_nm_grains_cm-1": {"50%": 65, "90%": 109}, "percent_of_heat_by_the_lowest_three_branches_in_100_nm_grains": 35, "lattice_thermal_diffusivity_mm2_per_s": 1.2, "isochoric_heat_capacity_MJ_per_m3_K": 1.8, "heat_carriers": {"median_free_path_nm": 10, "median_speed_km_per_s": 1.7, "median_lifetime_ps": 5.5, "percent_of_heat_capacity_that_carries_half_the_heat": 3.2}, "heat_carriers_along_the_best_direction": {"median_speed_km_per_s": 1.7, "median_lifetime_ps": 4.7, "percent_of_heat_capacity_that_carries_half_the_heat": 3.6}, "heat_carriers_along_the_worst_direction": {"median_speed_km_per_s": 1.5, "median_lifetime_ps": 15, "percent_of_heat_capacity_that_carries_half_the_heat": 0.17}, "frequency_below_which_heat_is_carried_cm-1": {"50%": 56, "90%": 108}, "percent_of_heat_by_frequency_cm-1": {"0 to 20": 14, "20 to 40": 23, "40 to 60": 16, "60 to 80": 15, "80 to 100": 20, "100 to 120": 6, "120 to 140": 1, "140 to 160": 1, "over 160": 5}, "percent_of_heat_by_branch": {"1": 15, "2": 16, "3": 11, "4": 4, "5": 5, "6": 3, "7 to 36": 46}, "modes_that_carry_the_most_heat": [{"branch": 3, "at": "q = (0, 1/15, 0)", "equivalent_wavevectors": 2, "frequency_cm-1": 27, "speed_km_per_s": 4.3, "lifetime_ps": 24, "percent_of_heat": 2.2}, {"branch": 2, "at": "q = (0, 0, 1/5)", "equivalent_wavevectors": 2, "frequency_cm-1": 13, "speed_km_per_s": 2.4, "lifetime_ps": 70, "percent_of_heat": 1.6}, {"branch": 3, "at": "q = (0, 0, 1/5)", "equivalent_wavevectors": 2, "frequency_cm-1": 15, "speed_km_per_s": 2.8, "lifetime_ps": 41, "percent_of_heat": 1.3}, {"branch": 1, "at": "q = (0, 1/15, 1/5)", "equivalent_wavevectors": 4, "frequency_cm-1": 14, "speed_km_per_s": 2.0, "lifetime_ps": 35, "percent_of_heat": 1.1}, {"branch": 3, "at": "q = (0, 1/15, 1/5)", "equivalent_wavevectors": 4, "frequency_cm-1": 34, "speed_km_per_s": 3.7, "lifetime_ps": 10, "percent_of_heat": 1.1}, {"branch": 2, "at": "q = (0, 1/15, 0)", "equivalent_wavevectors": 2, "frequency_cm-1": 15, "speed_km_per_s": 2.4, "lifetime_ps": 38, "percent_of_heat": 1.1}, {"branch": 2, "at": "q = (1/9, 0, 0)", "equivalent_wavevectors": 2, "frequency_cm-1": 16, "speed_km_per_s": 2.4, "lifetime_ps": 34, "percent_of_heat": 1.0}, {"branch": 1, "at": "q = (0, 1/15, 0)", "equivalent_wavevectors": 2, "frequency_cm-1": 14, "speed_km_per_s": 2.4, "lifetime_ps": 38, "percent_of_heat": 1.0}], "heat_capacity_weighted_anharmonic_linewidth_percent_of_frequency": 3.3, "cubic_forces_at_classical_thermal_displacements_percent_of_harmonic": 19, "four_phonon_percent_of_heat_carrying_phonons_scattering": 16, "tunnelling_percent_of_conductivity": 7}, "ground_state": {"method": "r²SCAN+rVV10", "program": "dft", "energy_above_hull_meV_per_atom": 64, "magnetic_order": "none"}, "notes_on_the_results": {"notes": ["The conductivity would be 23% higher without four-phonon scattering, and 6% lower in the relaxation-time approximation.", "Our own correction for the longest sound waves, which phono3py's mesh samples poorly, gives 8% of the conductivity.", "Tunnelling isn't calculated again for the mean values without four-phonon scattering, with one isotope of each element and in grains, but is held at 0.16 W/(m K).", "By the fitted force constants, the lowest optical mode at Γ is 38 cm⁻¹, with 77% of its kinetic energy on Ge (27% on Ge1 and 26% on Ge3) and 21% on S (13% on S1); and the lowest mode of the waves that double the cell, at q = (0, 0, 1/2), is 23 cm⁻¹, moving the atoms mostly along a, with 63% of its kinetic energy on Ge (33% on Ge2 and 16% on Ge1), 23% on Se and 14% on S (13% on S2). Under 40 cm⁻¹ the fit can be off by tens of cm⁻¹, and can hide a weak instability.", "A separate calculation of its harmonic spectrum, by frozen waves, found no imaginary mode at its own wavevectors.", "The remaining notes are on the crystal's structure and ground state.", "At its size, the gap in r²SCAN+rVV10 is typically 20 to 40% too narrow, by our tests, and can be under half the real one."]}, "run_times": {"this_property": ["Drawing of randomly displaced supercells: 1 s on 4 vCPUs (AMD EPYC).", "r²SCAN+rVV10 single point, 122 runs: from 10 s (48 atoms, 5 k-points) to 48 s (60 atoms, 16 k-points) on 16 vCPUs, summing to 39 min.", "r²SCAN DFPT permittivity and Born charges with their ground state (12 atoms, 100 k-points, further k-points of its own for the field's response): 72 s on 16 vCPUs (AMD EPYC).", "phono3py and FourPhonon, phonon Boltzmann transport with three-phonon scattering and randomly sampled four-phonon processes, after a fit of force constants to given forces (12 atoms, 675 three-phonon q-points): 6.6 min on 16 vCPUs (Intel Xeon).", "Together these used 13 vCPU-hours."]}}